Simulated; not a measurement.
{"formula": "Sr3As4", "space_group": "Fdd2", "property": "point defect", "of": {"defect": "Te on As's site", "site": ["As", "16b", 0.0859, 0.3299, 0.4811]}, "method": {"name": "r²SCAN+rVV10 supercell at one k-point, searched from several starting structures in PBEsol, corrected for its size, and set against HSE06's band edges", "program": "VASP 6.6.1, with our DFT code for the band edges and the permittivity, and pydefect 0.10.1 for the correction", "known_error": "Twenty donors' levels were 0.15 eV from measured ones on average, but the seven deeper than 0.1 eV were 0.4 off and the worst 1.4; formation energies were 0.5 eV off for Schottky and Frenkel pairs, nearly all in halides, and a like calculation of neutral oxygen vacancies was 0.8 eV off."}, "notes": ["Charges from +1 to −1 were calculated, in a supercell of 56 atoms whose images lie 12.0 Å apart. There, at one mean-value k-point, away from Γ, VASP relaxed eleven defect structures with PBEsol, and then, with r²SCAN+rVV10, the best at each charge that the defect held. A relaxation stops, often at its first step in the second functional, once it is predicted to gain under 4 meV more in the first or 8 meV in the second, and that gain is counted. One that runs out of steps may have up to 50 meV left. The size correction (after Kumagai and Oba) uses a static permittivity of 13.5 to 18.7 by axis. Of two sites it is on the one that is lowest at a charge of +1, by 0.69 eV in PBEsol. Its other charges were started only there, and on another site its levels may differ.", "Only the nearest neighbours are listed, so longer bonds may be left out."], "caution": "Some of these results are doubtful; see the notes after them.", "values": {"host_band_gap_eV": 1.14, "stable_charges": [1, 0, -1], "transition_levels": [{"charges": "+1/0", "above_valence_band_eV": 0.53, "below_conduction_band_eV": 0.61}, {"charges": "0/-1", "above_valence_band_eV": 0.8, "below_conduction_band_eV": 0.34}], "formation_energy_with_fermi_level_at_valence_band_top_eV": {"+1": 0.47, "0": 1.0, "-1": 1.8}, "formation_energy_with_fermi_level_in_mid_gap_eV": 1.0, "growth_for_these_energies": {"favours_the_defect": "most", "chemical_potentials_from_elements_at_0_K_eV": {"Te": -1.58, "As": -0.16}, "in_equilibrium_with": ["solid SrAs₃ from the Materials Project", "solid SrTe from the Materials Project"]}, "unpaired_electrons": {"+1": 0, "0": 1, "-1": 0}, "capture_of_a_carrier": {"charge_before": 1, "captures": "electron", "zero_phonon_line_eV": 0.61, "relaxation_energy_eV": 0.34, "mean_phonon_energy_meV": 16, "huang_rhys_factor": 20.8, "classical_barrier_to_nonradiative_capture_eV": 0.06, "emission_peak_if_radiative_eV": null, "emission_width_at_300_K_eV": null}}, "structure": {"cell": {"a": 14.845, "b": 17.854, "c": 5.975}, "sites": [["Sr", "8a", 0, 0, 0], ["Sr", "16b", 0.002, 0.1672, 0.4745], ["As", "16b", 0.0859, 0.3299, 0.4811], ["As", "16b", 0.0859, 0.4978, 0.001]], "relaxed_in": "r²SCAN+rVV10", "starting_structure": "a measured one from the Crystallography Open Database"}, "ground_state": {"method": "r²SCAN+rVV10", "program": "our DFT code", "energy_above_hull_meV_per_atom": 0, "magnetic_order": "none"}, "notes_on_the_results": {"notes": ["Aligned by the mean electrostatic potential, HSE06's valence-band top lies 0.17 eV below r²SCAN+rVV10's, and its conduction-band bottom 0.16 eV above r²SCAN+rVV10's, whose gap is 0.81 eV with the supercell's settings. Unless it is said below, a deep level stays put while those edges move, so its depth changes by that edge's shift.", "At a charge of +1, it has 1 As at 2.76 Å and 5 Sr at 3.28 to 3.36 Å, where As had 1 As at 2.47 Å and 5 Sr at 3.14 to 3.30 Å. At a charge of 0, with one unpaired electron and 63% of the atoms' spin on one As and one Te, it has 1 As at 3.13 Å and 6 Sr at 3.22 to 3.38 Å, where As had 1 As at 2.47 Å and 6 Sr at 3.14 to 3.30 Å, and lies 0.3 Å off the site. At a charge of −1, it has 6 Sr at 3.14 to 3.38 Å and 2 As at 3.51 to 3.75 Å, where As had 1 As at 2.47 Å and 6 Sr at 3.14 to 3.30 Å, and lies 0.5 Å off the site.", "At a charge of +1 the defect can capture an electron from the conduction-band bottom, which frees 0.61 eV. The atoms then move, by 3.4 amu^½ Å in mass-weighted distance, and give 0.34 eV to phonons, so the emission peaks at 0.28 eV. Of that relaxation, 0.06 eV is the correction for the cell's size, mostly for the ions' polarisation beyond it. The motion and its forces are only those within the cell. By the forces that set off that motion, the phonons' mean energy is 16 meV, and so the Huang–Rhys factor is 21. That makes the band 0.17 eV wide at half its height in the cold, and 0.32 eV at 300 K. The two states' parabolas cross 0.06 eV up, which is the classical barrier to capture without light. Any error in HSE06's gap passes into these energies. Stiff modes rule the phonons' mean energy, so the Huang–Rhys factor is a lower bound. By these energies so much of what the capture frees goes to phonons that it would hardly give light, so its peak and width are only for information. In our tests in GaN, this method's emission peaks were 0.15 to 0.9 eV too low.", "The remaining notes are on the crystal's structure and ground state.", "At its size, the gap in r²SCAN+rVV10 is typically 20 to 40% too narrow, by our tests, and can be under half the real one."]}, "run_times": {"this_property": ["Our DFT code, r²SCAN single point, 2 runs (14 atoms): 14 s (24 k-points) and 41 s (160 k-points) on 4 vCPUs (AMD EPYC).", "Our DFT code, r²SCAN single point with band energies (14 atoms, 81 k-points, bands at 89 k-points): 86 s on 16 vCPUs (Intel Xeon).", "Our DFT code, r²SCAN single point with band energies, 2 runs (14 atoms): 36 s (75 k-points, bands at 4 k-points) and 38 s (81 k-points, bands at 18 k-points) on 4 vCPUs (AMD EPYC).", "Our DFT code, HSE06 single point with band energies (14 atoms, 45 k-points, bands at 3 k-points): 6.7 min on 16 vCPUs (Intel Xeon).", "Our DFT code, r²SCAN DFPT Γ-point phonons, permittivity and Born charges with their ground state (14 atoms, 81 k-points, further k-points of its own for the field's response): 3.0 min on 16 vCPUs (AMD EPYC).", "pydefect, finite-size charge corrections, 11 runs: 2 s each on 4 vCPUs, summing to 22 s.", "Its runs, timed or not, include those on the perfect crystal, and any on an element, but not those behind its hull of competing phases."]}}